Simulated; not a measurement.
{"formula": "La3AlS6", "space_group": "Cmc2_1", "property": "core-level binding energy in X-ray photoemission", "of": {"line": "Al 2p3/2"}, "method": {"name": "HSE06 without the valence electrons' spin–orbit coupling, with a core electron taken out of one atom in a supercell of 40 atoms, and the valence electrons relaxed (ΔSCF)", "program": "dft", "known_error": "In our tests without moments, this calculation in HSE06 missed 25 measured lines of B to Ti by 0.45 eV on average, mostly on the low side."}, "notes": ["The hole leaves the supercell charged. The DFT code adds 0.37 eV for its periodic images, with the electrons' permittivity of 5.4 to 5.6 that it gives in r²SCAN.", "Counted from the valence band's top, an energy tells as much of that top as of the atom's charge, and a spectrum that is counted from the Fermi level would lie higher.", "The energies are the calculation's own, with no measured line to set their scale. In the supercell, the DFT code's search for a lower state of the electrons was off. Satellites, vibrations and surfaces are left out.", "The remaining notes are on the crystal's structure and ground state.", "The gap in r²SCAN+rVV10 is typically 20 to 30% too narrow, by our tests."], "structure": {"cell": {"a": 11.137, "b": 13.865, "c": 6.699}, "sites": [["La", "4a", 0, 0.1043, 0], ["La", "8b", 0.1857, 0.3983, 0.07], ["Al", "4a", 0, 0.3037, 0.6166], ["S", "4a", 0, 0.2841, 0.2827], ["S", "4a", 0, 0.4567, 0.744], ["S", "8b", 0.1596, 0.2391, 0.7747], ["S", "8b", 0.1606, 0.0219, 0.2862]], "relaxed_in": "r²SCAN+rVV10", "starting_structure": "a calculated one from the Open Quantum Materials Database"}, "values": {"binding_energy_from_the_valence_band_top_eV": 72.53, "counted_from": "the valence band's top"}, "ground_state": {"method": "r²SCAN+rVV10", "program": "dft", "energy_above_hull_meV_per_atom": 18, "magnetic_order": "none"}, "notes_on_the_results": {"notes": ["The same calculation in plain r²SCAN gives 74.40 eV. Part of that difference is the core's own, and alike in all of the element's crystals."]}, "run_times": {"this_property": ["HSE06 single point (20 atoms, 8 k-points): 39 s on 16 vCPUs (Intel Xeon).", "r²SCAN DFPT permittivity and Born charges with their ground state (20 atoms, 48 k-points, further k-points of its own for the field's response): 38 s on 16 vCPUs (Intel Xeon).", "pydefect, image-charge correction: 1 s on 4 vCPUs (AMD EPYC).", "HSE06 ΔSCF core-level binding energy from a ground state and a spin-polarised core-hole run (40 atoms, 4 k-points): 16 min on 16 vCPUs (Intel Xeon).", "r²SCAN+rVV10 single point (20 atoms, 8 k-points): 16 s on 4 vCPUs (Intel Xeon).", "r²SCAN single point (20 atoms, 8 k-points): 19 s on 4 vCPUs (Intel Xeon).", "r²SCAN ΔSCF core-level binding energy from a ground state and a spin-polarised core-hole run (40 atoms, 4 k-points): 58 s on 16 vCPUs (Intel Xeon).", "Together these used 4.9 vCPU-hours."]}}